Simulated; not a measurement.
{"fragment": "SiH3", "formula": "SiH3", "covered_by": "Ir*, 30 in the cell, or 19.1 a nm²", "face": "IrSi(011)", "about": "Part of a network of reactions for the thermal atomic layer deposition of IrSi on itself. The slab was cut from the crystal at rev-vdW-DF2's lattice (a = 5.556, b = 3.295, c = 6.265 Å), and is 7.4 Å thick, with its lowest 50% of atoms held and Si outermost. In rev-vdW-DF2 it had the lowest surface energy, by only 1 to 3%, of 38 endings of 9 low-index faces that aren't polar, each in its smallest cell, at chemical potentials midway between those of the film's equilibria with its two neighbouring solids. In rev-vdW-DF2's tests of this slab with Cl, CO and an adatom, a finer k-mesh than the energies' moved an energy of adsorption by up to 0.03 eV (1.6%), and more held layers by 0.07 eV (4.1%), where the percentages are of those energies' mean size.", "method": "Plane-wave PAW DFT in our DFT code. rev-vdW-DF2 made the structures and vibrations, from starts that learned potentials proposed, and r²SCAN+rVV10, optB88-vdW and RPBE are single points on those structures. optB88-vdW is close kin to rev-vdW-DF2, so their agreement shows little. RPBE has no dispersion, so it binds large fragments too weakly, to the slab and to each other. A star marks what is adsorbed. Energies are electronic, with no zero-point energy unless they say so. PET-MAD ran with D3 dispersion. The slab is Ir48Si48, with its lowest 48 atoms held, in a cell of 1.57 nm² by 27.5 Å, with a dipole correction. Its k-mesh is 2×2 shifted for structures and 2×2 shifted for energies, which are extrapolated from a Gaussian smearing of 0.2 eV. Each energy had a search for lower electronic states. rev-vdW-DF2's also tested for a magnet, and the other methods have spin only where it found one. In a bond or a structure the slab's atoms are marked (s) and the layer's (l), and z is from the slab's highest atom under the layer alone. Atoms count as bonded within 1.22 times the sum of their covalent radii plus 0.1 Å, and hollows of different stacking aren't told apart. The layer serves as the surface. Its atoms stay near their places in the lowest arrangement found in which all touch the slab, and none of the slab's moves by over about 1.8 Å. Each energy is taken against that layer alone. Whatever the equation names is added to the whole layer. Whether such a layer would form, or last at a process's temperature, isn't tested here.", "the_layer_alone_in_rev-vdW-DF2": {"copies_by_their_bonds": {"Ir to 1 Si": 10, "Ir to 1 Ir and 2 Si": 6, "no bond to the slab": 4, "Ir to 1 Ir": 2, "Ir to 1 Ir and 1 Si": 2, "Ir to 2 Ir and 1 Si": 2, "Ir to 4 Ir and 2 Si": 2, "Ir to 4 Ir and 3 Si": 2}, "contacts_of_bonding_length_between_copies": {"Ir–Ir": 92}}, "known_errors": ["Against 9 binding energies of H, O and small molecules on Ru, Rh and Ir, derived from measurements, the mean absolute error was 0.33 eV (29% of the mean size) in rev-vdW-DF2, 0.49 (43%) in r²SCAN+rVV10, 0.33 (29%) in optB88-vdW and 0.29 (25%) in RPBE. In rev-vdW-DF2, all of them were too strong. RPBE's error is mostly that of NH₃ and two alkanes, which it binds too weakly or not at all. In rev-vdW-DF2, 7 differences between them of over 0.2 eV (0.61 on average) were 25% off, and 100% had the right sign. So rev-vdW-DF2 missed our pass mark (0.2 eV and 25%, with differences under 50% off and 85% right in sign). Trends between faces are barely tested. No measured case had a halogen, a precursor or a large ligand, or was on Mo or a compound.", "That check is of clean faces. Among spectators only two values were checked, water's binding among O on Ru and CO's barrier to burning among O on Rh (with 0.44 of a layer, against the measured 0.5), and the mean absolute error was 0.18 eV (20% of the mean size) in rev-vdW-DF2, 0.33 (37%) in r²SCAN+rVV10, 0.18 (21%) in optB88-vdW and 0.27 (30%) in RPBE. These are too few for a pass.", "A lower arrangement may exist. A fragment that is no step's reactant has seldom had such a start.", "Of 161 random states and tops on covered faces, a search twice as long from another seed found one lower by over 0.1 eV for 29 (18%), by 1.12 eV at most, and only a higher one for 25. It found one for 1 of the 2 that had none.", "In 14 random cases with no spin in the narrower cells, VASP's r²SCAN+rVV10 gave the saddles' heights over their two ends within 0.008 eV of this program's on average (1.0% of their mean size), and 0.04 eV at worst."], "search": "The learned potential PET-MAD relaxed 32 starts. Another learned potential relaxed the lowest again, with more starts. DFT relaxed 4 of the proposed structures.", "outcome": "No minimum was found in which it and the layer both stay whole. In rev-vdW-DF2 the lowest of the starts that broke gave SiH* + 2 H*.", "run_times": ["a search for a fragment's layers with the learned potential PET-MAD (132 atoms): 4,849 s on 16 vCPUs (AMD EPYC).", "anneals by molecular dynamics, and relaxations with a learned potential, and not DFT (126 atoms): 136 s on one shared H100.", "relaxations with a learned potential, and not DFT, 2 runs (126 to 130 atoms): 2 to 20 s each on one shared H100.", "rev-vdW-DF2 relaxation of a slab in our DFT code, 8 runs (126 to 130 atoms): 438 to 1,214 s each on 16 vCPUs (AMD EPYC, Intel Xeon).", "rev-vdW-DF2 single point on a slab in our DFT code, with a search for lower electronic states, 3 runs (126 atoms): 56 to 1,202 s each on 16 vCPUs (AMD EPYC, Intel Xeon).", "a search for a fragment's poses with the learned potential PET-MAD (130 atoms): 459 s on 16 vCPUs (Intel Xeon).", "r²SCAN+rVV10 single point on a slab in our DFT code, with a search for lower electronic states (126 atoms): 240 s on 16 vCPUs (AMD EPYC).", "optB88-vdW single point on a slab in our DFT code, with a search for lower electronic states (126 atoms): 52 s on 16 vCPUs (AMD EPYC).", "RPBE single point on a slab in our DFT code, with a search for lower electronic states (126 atoms): 150 s on 16 vCPUs (Intel Xeon)."]}